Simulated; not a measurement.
{"formula": "SrWO4", "space_group": "I4_1/a", "property": "relaxed structure and ground state", "method": {"name": "PBEsol", "program": "dft", "in_general": "The crystal is relaxed with density functional theory in a plane-wave PAW code, using PBEsol, a GGA functional, with spin. DFT starts from a learned potential's guess (PET-MAD or PET-OMat) where that lies near the starting structure, and from the starting structure too where the guess goes far. A few collinear magnetic orders are tried wherever a moment survives, and the relaxation keeps the starting symmetry unless such an order lowers it. All this is at 0 K, for perfectly ordered crystals, without zero-point energy, spin–orbit coupling, a Hubbard U or long-range dispersion forces."}, "structure": {"origin_choice": 2, "cell": {"a": 5.404, "c": 11.84}, "sites": [["Sr", "4a", 0, 0.25, 0.125], ["W", "4b", 0, 0.25, 0.625], ["O", "16f", 0.1434, 0.0142, 0.7085]], "relaxed_in": "PBEsol", "starting_structure": "a calculated one from the Materials Project", "before_relaxation": {"space_group": "I4_1/a", "origin_choice": 2, "cell": {"a": 5.44, "c": 11.94}, "sites": [["Sr", "4a", 0, 0.25, 0.125], ["W", "4b", 0, 0.25, 0.625], ["O", "16f", 0.1422, 0.0144, 0.708]]}}, "values": {"volume_Å3_per_atom": 14.41, "density_g_per_cm3": 6.44, "formation_energy_eV_per_atom": -2.712, "band_gap_eV": 4.44, "least_direct_gap_eV": 4.44, "magnetic_order": "none"}, "notes_on_the_results": {"notes": ["Relaxed SrWO₄: space group I4_1/a, 12 atoms in the primitive cell, 14.41 Å³ per atom, 6.44 g/cm³", "Neighbours: Sr has 8 O (4 at 2.56 and 4 at 2.59 Å) [SrO₈ triangular dodecahedron]. W has 4 O at 1.79 Å [WO₄ tetrahedron]. O has 1 W at 1.79 Å and 2 Sr at 2.56 and 2.59 Å. The shortest Sr–W distance is 3.82 Å.", "Formation energy: −2.712 eV per atom, from fcc Sr (space group Fm-3m), bcc W (space group Im-3m) and O₂ molecules.", "Magnetism: no moments survive from a start with parallel spins.", "Band gap (PBEsol): 4.44 eV, direct, at Γ."]}, "run_times": {"this_calculation": ["PBEsol single point, 2 runs (12 atoms): 6 s (245 k-points) and 14 s (75 k-points, spin-polarised) on 4 vCPUs.", "PBEsol relaxation (12 atoms, 75 k-points, 5 steps): 15 s on 4 vCPUs (Intel Xeon).", "PBEsol single point with band energies, 2 runs (12 atoms, 75 k-points): 5 s (bands at 49 k-points) and 10 s (bands at 3 k-points) on 4 vCPUs.", "Together these used 3.3 vCPU-minutes."]}}